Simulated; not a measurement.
{"formula": "C22H32N2NiO10", "space_group": "P1", "property": "orbital make-up of the electronic states", "method": {"name": "r²SCAN+rVV10, with Löwdin's projections of the states", "program": "our DFT code", "known_error": "In our tests on 61 crystals, our DFT code and VASP agreed within 0.05 eV on a centre and 1 point on a share nine times in ten, but another choice of orbitals often changes a share by 10 to 60% of itself, and typically moves a centre by 0.1 eV, or by 0.3 for an early metal's d and 0.7 for a metal's p."}, "notes": ["Our DFT code projects the states on free atoms' orbitals, made orthogonal by Löwdin's method, and our own script averages over energy, so counts and shares are approximate.", "A shell's centre is the mean energy of the middle 80% of its filled states, over all its element's atoms, and its marks are the means around their 10% and 90% points. Its count includes its share of the bonds, so a formally empty shell has one too.", "What a shell has below the lowest energy that is counted, as in the 2s bands of N, O and F, is left out, so its count can be short.", "Energies are from the valence-band top, and states are counted down to −12 eV. A shell may have gaps between its marks, so its centre is a mean and needn't be a level. Weight in a distant band can pull a mark far out, and the centre too.", "The shares of the highest filled and the lowest empty state are means over any states that are degenerate with them. Those within 0.3 eV can differ, since a flatter band nearby can outweigh that state.", "The rest of the states lies in shells that aren't named, such as most elements' outer s, or in no orbital, as between the atoms. Most metals' empty p shells aren't projected on, so their neighbours' counts and shares take in part of that weight.", "The remaining notes are on the crystal's structure and ground state.", "Without a U, the gap in r²SCAN+rVV10 of a compound with moments on an open d shell can be several times too narrow.", "r²SCAN+rVV10 can choose the wrong magnetic order, or give one to a crystal that really has none."], "caution": "The crystal's structure or ground state is in some doubt; see the notes after the results.", "values": {"filled_shells": {"N 2p": {"electrons_per_atom": 3.3, "centre_eV": -5.17, "lower_mark_eV": -8.7, "upper_mark_eV": -1.5}, "H 1s": {"electrons_per_atom": 0.6, "centre_eV": -6.09, "lower_mark_eV": -9.9, "upper_mark_eV": -3.2}, "Ni 3d": {"electrons_per_atom": 8.3, "centre_eV": -1.62, "lower_mark_eV": -4.3, "upper_mark_eV": -0.6}, "C 2p": {"electrons_per_atom": 2.7, "centre_eV": -5.34, "lower_mark_eV": -9.2, "upper_mark_eV": -1.4}, "O 2p": {"electrons_per_atom": 4.8, "centre_eV": -4.62, "lower_mark_eV": -8.8, "upper_mark_eV": -1.9}}, "shares_within_0.3_eV_of_the_valence_band_top_percent": {"C 2p": 59, "O 2p": 22, "Ni 3d": 8, "N 2p": 6, "H 1s": 2, "the rest": 2}, "shares_within_0.3_eV_of_the_conduction_band_bottom_percent": {"Ni 3d": 80, "O 2p": 9, "C 2p": 4, "N 2p": 3, "H 1s": 1, "the rest": 4}, "shares_of_the_highest_filled_state_percent": {"C 2p": 28, "Ni 3d": 24, "N 2p": 22, "O 2p": 15, "H 1s": 5, "the rest": 5}, "shares_of_the_lowest_empty_state_percent": {"Ni 3d": 80, "O 2p": 9, "C 2p": 5, "H 1s": 1, "N 2p": 1, "the rest": 4}, "other_spins_edge_below_the_valence_band_top_eV": 0.1, "other_spins_edge_above_the_conduction_band_bottom_eV": 0.88, "top_and_bottom_have_opposite_spins": true}, "structure": {"cell": {"a": 7.312, "b": 7.047, "c": 11.145, "alpha": 75.88, "beta": 86.17, "gamma": 85.92}, "sites": [["N", "1a", -0.0059, -0.0057, 0], ["N", "1a", 0.2015, 0.1753, 0.2917], ["H", "1a", 0.0585, 0.4516, 0.2639], ["H", "1a", 0.059, 0.0586, 0.8059], ["H", "1a", 0.1387, 0.1066, 0.4857], ["H", "1a", 0.1792, 0.8001, 0.4018], ["H", "1a", 0.182, 0.7573, 0.9896], ["H", "1a", 0.2253, 0.577, 0.8296], ["H", "1a", 0.2619, 0.432, 0.3467], ["H", "1a", 0.2773, 0.4505, 0.1843], ["H", "1a", 0.3262, 0.7928, 0.629], ["H", "1a", 0.3552, 0.0397, 0.9133], ["H", "1a", 0.3865, 0.2669, 0.0203], ["H", "1a", 0.4179, 0.0379, 0.4086], ["H", "1a", 0.4543, 0.0778, 0.7029], ["H", "1a", 0.4864, 0.2065, 0.2739], ["H", "1a", 0.496, 0.6527, 0.4673], ["H", "1a", 0.4612, 0.7448, 0.0712], ["H", "1a", 0.5457, 0.548, 0.0397], ["H", "1a", 0.6225, 0.3612, 0.418], ["H", "1a", 0.6301, 0.78, 0.867], ["H", "1a", 0.6765, 0.6112, 0.2579], ["H", "1a", 0.7037, 0.4754, 0.8209], ["H", "1a", 0.7307, 0.9151, 0.0731], ["H", "1a", 0.7639, 0.4205, 0.2166], ["H", "1a", 0.7324, 0.0648, 0.9217], ["H", "1a", 0.8466, 1.027, 0.588], ["H", "1a", 0.8331, 0.8865, 0.298], ["H", "1a", 0.8507, 0.3064, 0.6657], ["H", "1a", 0.9481, 0.181, 0.3906], ["H", "1a", 0.9658, 0.7465, 0.927], ["H", "1a", 1.002, 0.4956, 0.4729], ["H", "1a", 0.9865, 0.2624, 0.8673], ["H", "1a", 0.9861, 0.6964, 0.0904], ["Ni", "1a", 0.1052, 0.0787, 0.1454], ["C", "1a", 0.0343, 0.7858, 1.0013], ["C", "1a", 0.0464, 0.8817, 0.4046], ["C", "1a", 0.0688, 0.1241, 0.8847], ["C", "1a", 0.0784, 0.0938, 0.4005], ["C", "1a", 0.1995, 0.3908, 0.2705], ["C", "1a", 0.2642, 0.1733, 0.8958], ["C", "1a", 0.2944, 0.5152, 0.7578], ["C", "1a", 0.3297, 0.313, 0.7782], ["C", "1a", 0.3511, 0.6351, 0.6447], ["C", "1a", 0.3913, 0.0911, 0.3103], ["C", "1a", 0.4197, 0.2338, 0.6864], ["C", "1a", 0.4426, 0.5578, 0.5524], ["C", "1a", 0.446, 0.9306, 0.2443], ["C", "1a", 0.4791, 0.3552, 0.5741], ["C", "1a", 0.7525, 0.2144, 0.0663], ["C", "1a", 0.7706, 0.7611, 0.7135], ["C", "1a", 0.7729, 0.5577, 0.7371], ["C", "1a", 0.7951, 0.0397, 0.011], ["C", "1a", 0.8538, 0.8689, 0.6038], ["C", "1a", 0.854, 0.4643, 0.649], ["C", "1a", 0.939, 0.7737, 0.5177], ["C", "1a", 0.9368, 0.5699, 0.5401], ["O", "1a", 0.2575, 0.257, 0.0016], ["O", "1a", 0.3356, 0.8906, 0.1718], ["O", "1a", 0.5171, 0.6875, 0.0051], ["O", "1a", 0.5759, 0.2674, 0.4936], ["O", "1a", 0.6022, 0.8479, 0.2636], ["O", "1a", 0.5948, 0.2973, 0.0566], ["O", "1a", 0.6902, 0.8635, 0.7927], ["O", "1a", 0.7208, 0.4744, 0.287], ["O", "1a", 0.8771, 0.2667, 0.1233], ["O", "1a", 0.9678, 0.8765, 0.2893]], "relaxed_in": "r²SCAN+rVV10", "starting_structure": "a measured one from the Crystallography Open Database"}, "ground_state": {"method": "r²SCAN+rVV10", "program": "our DFT code", "energy_above_hull_meV_per_atom": 144, "magnetic_order": "ferromagnetic", "kind_of_order_is_decided_in_this_method": false}, "notes_on_the_results": {"notes": ["The remaining notes are on the crystal's structure and ground state.", "Its volume ends 6% smaller than in the measured structure from which it began. The calculation leaves out thermal and zero-point expansion.", "The magnetic order is undecided, since the lowest states are too close to rank with confidence. The spins lie 7.0 Å or more apart and hardly couple, so they would be paramagnetic at all but the lowest temperatures.", "The gap depends on the order: in r²SCAN+rVV10 and on the same k-points, another state, with opposed spins and no net moment, has a gap that is 0.06 eV wider."]}, "run_times": {"this_property": ["Our DFT code, r²SCAN+rVV10 single point with density of states (67 atoms, 48 k-points, 384-point k-mesh for the density of states, spin-polarised): 15 min on 16 vCPUs (Intel Xeon)."]}}